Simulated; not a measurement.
{"formula": "SnF4", "space_group": "I4/mmm", "property": "vacancy", "of": {"defect": "F vacancy", "site": ["F", "4e", 0, 0, 0.2462], "charge": 0}, "method": {"name": "r²SCAN+rVV10 supercell, relaxed in a fixed cell", "program": "dft", "known_error": "In 25 pure metals the vacancy's energy was 0.3 eV from the measured one on average and up to 1.1 eV off, and five vacancies other than O's in compounds with a gap were 0.2 to 1.1 eV too low; no alloy or metallic compound was checked, and of magnetic compounds only two oxides, whose O vacancies were 0.3 and 0.9 eV too high."}, "notes": ["It is in a supercell of 80 atoms that repeats every 11.2 Å.", "In the compound the chemical potential of F is at most its element's, and wherever it is lower, the vacancy costs less by as much.", "Only the neutral defect was calculated, though in a crystal with a gap a charged one may cost less.", "An element's sites are numbered in the order in which the structure lists them.", "The values leave out spin–orbit coupling.", "The remaining notes are on the crystal's structure and ground state.", "The gap of a halide in r²SCAN+rVV10 is typically 25 to 35% too narrow, by our tests."], "caution": "The crystal's structure or ground state is in some doubt; see the notes after the results.", "values": {"formation_energy_with_its_atom_put_in_its_element_eV": 4.06, "the_same_with_no_atom_moved_eV": 4.27, "element_as": "F₂ molecules", "change_of_net_moment_muB": 1.0}, "structure": {"cell": {"a": 4.062, "c": 7.67}, "sites": [["Sn", "2a", 0, 0, 0], ["F", "4c", 0, 0.5, 0], ["F", "4e", 0, 0, 0.2462]], "relaxed_in": "r²SCAN+rVV10", "starting_structure": "a measured one from the Crystallography Open Database"}, "ground_state": {"method": "r²SCAN+rVV10", "program": "dft", "energy_above_hull_meV_per_atom": 0, "magnetic_order": "none"}, "notes_on_the_results": {"notes": ["Of the sites that DFT relaxed, the cheapest is F2.", "Relaxing moves the nearest atom, Sn, by 0.03 Å inwards.", "The crystal's gap in r²SCAN+rVV10 is 4.20 eV, and the vacancy leaves 1.0 electrons in it, about 2.4 eV above the valence band, and 1.0 empty states in it, about 3.8 eV above the valence band.", "A learned potential (PET-OMat) gave DFT its first guesses, and found no other low minimum by pushing the atoms around this vacancy. Also relaxed: F1, 1.31 eV higher (its largest move is Sn's 0.07 Å and its highest filled level lies about 2.9 eV above the valence band).", "The remaining notes are on the crystal's structure and ground state.", "Learned potentials relaxed some other structures of this formula and put them higher, and DFT didn't calculate them, so one may still be lower."]}, "run_times": {"this_property": ["The learned potential PET-OMat, relaxations of a supercell with a vacancy (79 atoms, 2 defect positions): 1.8 min on 16 vCPUs (AMD EPYC).", "r²SCAN+rVV10 relaxation in a fixed cell, 5 runs (2×2×2 k-mesh): from 21 s (80 atoms, 7 steps) to 36 s (79 atoms, spin-polarised, 5 steps) on 16 vCPUs (AMD EPYC), summing to 2.3 min.", "r²SCAN+rVV10 single point, 7 runs (79 atoms, spin-polarised): from 18 s (2×2×2 k-mesh) to 31 s (16 k-points) on 16 vCPUs (AMD EPYC), summing to 2.8 min.", "r²SCAN+rVV10 single point, 2 runs (5 atoms): 4 s (128 k-points) and 5 s (256 k-points) on 4 vCPUs (AMD EPYC).", "Together these used 1.8 vCPU-hours.", "Its runs, timed or not, include those on the perfect crystal, but not any shared ones behind its element's energy."]}}